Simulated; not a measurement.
{"formula": "Bi3In4S10", "space_group": "P-1", "property": "point defect", "of": {"defect": "Bi vacancy", "site": ["Bi", "2i", 0.0764, 0.247, 0.1163]}, "method": {"name": "r²SCAN supercell at one k-point, searched from several starting structures in PBEsol, corrected for its size, and set against HSE06's band edges", "program": "VASP 6.6.1, with our DFT code for the band edges and the permittivity, and pydefect 0.10.1 for the correction"}, "notes": ["The remaining notes are on the crystal's structure and ground state.", "Without spin–orbit coupling, the gap in r²SCAN of a compound of Pb, Bi or Po can be far wider than the real one, as it is in PbTe and Bi₂Te₃.", "With spin–orbit coupling a gap in r²SCAN is usually too narrow, so it needn't be nearer the real one than the gap without."], "caution": "Some of these results are doubtful; see the notes after them.", "values": {"host_band_gap_eV": 1.58, "stable_charges": [3, 1, -1], "further_charges_may_be_stable": true, "transition_levels": [{"charges": "+3/+1", "above_valence_band_eV": 0.38, "below_conduction_band_eV": 1.2}, {"charges": "+1/-1", "above_valence_band_eV": 0.59, "below_conduction_band_eV": 0.99}], "formation_energy_with_fermi_level_at_valence_band_top_eV": {"+3": -0.33, "+2": 0.53, "+1": 0.42, "0": 1.28, "-1": 1.6}, "formation_energy_with_fermi_level_in_mid_gap_eV": 0.81, "growth_for_these_energies": {"favours_the_defect": "most", "chemical_potentials_from_elements_at_0_K_eV": {"Bi": 0.0}, "in_equilibrium_with": ["the phases into which the crystal would decompose, in its place", "elemental Bi"]}, "capture_of_a_carrier": {"charge_before": 2, "captures": "hole", "zero_phonon_line_eV": 0.85, "relaxation_energy_eV": 0.73, "mean_phonon_energy_meV": 13, "huang_rhys_factor": 56.9, "classical_barrier_to_nonradiative_capture_eV": 0.01, "emission_peak_if_radiative_eV": null, "emission_width_at_300_K_eV": null}}, "structure": {"cell": {"a": 7.705, "b": 11.677, "c": 17.923, "alpha": 82.18, "beta": 89.96, "gamma": 89.96}, "sites": [["Bi", "2i", 0.0764, 0.247, 0.1163], ["Bi", "2i", 0.1242, 0.4443, 0.8117], ["Bi", "2i", 0.1271, 0.3099, 0.3659], ["Bi", "2i", 0.3276, 0.751, 0.8837], ["Bi", "2i", 0.3748, 0.5397, 0.1894], ["Bi", "2i", 0.3763, 0.6893, 0.6342], ["In", "2i", 0.1254, 0.0892, 0.7618], ["In", "2i", 0.125, 0.4026, 0.5798], ["In", "2i", 0.1248, 0.957, 0.4153], ["In", "2i", 0.1286, 0.8754, 0.0598], ["In", "2i", 0.3745, 0.0435, 0.5842], ["In", "2i", 0.375, 0.5993, 0.4199], ["In", "2i", 0.3759, 0.9161, 0.2372], ["In", "2i", 0.3786, 0.1277, 0.9457], ["S", "2i", 0.1198, 0.2622, 0.9715], ["S", "2i", 0.1198, 0.4789, 0.1022], ["S", "2i", 0.1225, 0.0453, 0.2725], ["S", "2i", 0.1244, 0.6678, 0.7405], ["S", "2i", 0.1252, 0.1859, 0.6188], ["S", "2i", 0.125, 0.6173, 0.5235], ["S", "2i", 0.1253, 0.8974, 0.5603], ["S", "2i", 0.1249, 0.9797, 0.9133], ["S", "2i", 0.1261, 0.7807, 0.1971], ["S", "2i", 0.1268, 0.543, 0.3305], ["S", "2i", 0.3686, 0.5193, 0.8976], ["S", "2i", 0.3702, 0.7327, 0.0278], ["S", "2i", 0.3723, 0.9556, 0.7275], ["S", "2i", 0.3753, 0.1028, 0.4391], ["S", "2i", 0.3747, 0.2196, 0.8069], ["S", "2i", 0.3753, 0.3836, 0.4767], ["S", "2i", 0.3765, 0.0178, 0.0863], ["S", "2i", 0.3756, 0.3215, 0.257], ["S", "2i", 0.3763, 0.4563, 0.67], ["S", "2i", 0.3756, 0.8163, 0.3804]], "relaxed_in": "r²SCAN", "starting_structure": "a calculated one from the Materials Project"}, "ground_state": {"method": "r²SCAN", "program": "our DFT code", "energy_above_hull_meV_per_atom": 9, "magnetic_order": "none"}, "notes_on_the_results": {"notes": ["Charges from +3 to −1 were calculated, in a supercell of 136 atoms whose images lie 14.0 Å apart. There, at one mean-value k-point, away from Γ, VASP relaxed 17 defect structures with PBEsol, and then, with r²SCAN, the best at each charge that the defect held. A relaxation stops, often at its first step in the second functional, once it is predicted to gain under 4 meV more in the first or 8 meV in the second, and that gain is counted. One that runs out of steps may have up to 50 meV left. The size correction (after Kumagai and Oba) uses a static permittivity of 32 to 62 by axis. Of three sites it is on the one that is lowest at a charge of +1, by 0.58 and 1.05 eV in PBEsol. Its other charges were started only there, and on another site its levels may differ. Of the twelve sites that Bi has, only three were calculated.", "Aligned by the mean electrostatic potential, HSE06's valence-band top lies 0.24 eV below r²SCAN's, and its conduction-band bottom 0.06 eV above r²SCAN's, whose gap is 1.27 eV with the supercell's settings. These values leave out spin–orbit coupling, which narrows the ground state's gap by 0.28 eV. Unless it is said below, a deep level stays put while those edges move, so its depth changes by that edge's shift.", "The level (+3/+1) takes more than one electron at once (negative U), and there the charge +2 lies 0.48 eV higher. The level (+1/−1) takes more than one electron at once (negative U), and there the charge 0 lies 0.27 eV higher.", "At a charge of +1, its 2 nearest S (at first 2.60 to 2.71 Å away) move by up to 0.1 Å outwards and 0.2 Å inwards, and its nearest Bi (at first 3.11 Å away) moves about 0.3 Å outwards, and 8 atoms have between them formed 5 Bi–S bonds of 2.68 to 3.01 Å. At a charge of +3, its 2 nearest S (at first 2.60 to 2.71 Å away) move by under 0.05 Å on average, and its nearest Bi (at first 3.11 Å away) moves about 0.15 Å outwards, and 11 atoms have between them formed 7 Bi–S bonds of 2.66 to 2.99 Å. At a charge of −1, its 2 nearest S (at first 2.60 to 2.71 Å away) move about 0.05 Å inwards, and its nearest Bi (at first 3.11 Å away) moves about 0.35 Å outwards, and 3 atoms have between them formed 2 Bi–S bonds of 2.69 to 3.04 Å.", "These energies put the crystal 9 meV per atom above its competing phases of other formulas, which is within the functional's error, so it is taken as level with them, which narrows the chemical potentials' range or fixes them.", "At a charge of +2 the defect can capture a hole from the valence-band top, which frees 0.85 eV. The atoms then move, by 12.1 amu^½ Å in mass-weighted distance, and give 0.73 eV to phonons, so the emission peaks at 0.12 eV. Of that relaxation, 0.12 eV is the correction for the cell's size, mostly for the ions' polarisation beyond it. The motion and its forces are only those within the cell. By the forces that set off that motion, the phonons' mean energy is 13 meV, and so the Huang–Rhys factor is 57. That makes the band 0.23 eV wide at half its height in the cold, and 0.46 eV at 300 K. The two states' parabolas cross 0.01 eV up, which is the classical barrier to capture without light. Any error in HSE06's gap passes into these energies. This capture is at the level (+3/+2), 0.85 eV above the valence-band top and 0.72 eV below the conduction-band bottom. That isn't among the levels above, since the state at a charge of +2 misses being stable by 0.48 eV where it comes nearest. In that state, with one unpaired electron and 47% of the atoms' spin on one Bi, its 2 nearest S (at first 2.60 to 2.71 Å away) move about 0.05 Å inwards, and its nearest Bi (at first 3.11 Å away) moves about 0.25 Å outwards, and 9 atoms have between them formed 6 Bi–S bonds of 2.67 to 2.95 Å. Stiff modes rule the phonons' mean energy, so the Huang–Rhys factor is a lower bound. By these energies so much of what the capture frees goes to phonons that it would hardly give light, so its peak and width are only for information. In our tests in GaN, this method's emission peaks were 0.15 to 0.9 eV too low.", "A separate search, for the crystal's doping limits, found this defect lower, with a formation energy at the valence-band top of 3.81 eV at a charge of −3, though perhaps on another site. So a stable charge or a level may be missing or wrong here.", "With the Fermi level less than 0.11 eV above the valence-band top its energy is below zero, so it would form until it had pushed the Fermi level back.", "The remaining notes are on the crystal's structure and ground state.", "The crystal's relaxation began in space group P1 with 68 atoms in the primitive cell, and ended within 0.03 Å of the higher symmetry of space group P-1.", "The ground state's band edges weren't searched for again with spin–orbit coupling, so its gap with that may be too wide."], "on_the_method": {"known_error": "This sort of defect wasn't checked systematically, but donors' levels deeper than 0.1 eV were 0.4 eV from measured ones on average, and anion vacancies' 0.6 eV; formation energies were 0.5 eV off for Schottky and Frenkel pairs, nearly all in halides, and a like calculation of neutral oxygen vacancies was 0.8 eV off."}}, "run_times": {"this_property": ["Our DFT code, r²SCAN single point, 2 runs (68 atoms): 26 s (8 k-points) and 80 s (30 k-points) on 16 vCPUs (Intel Xeon).", "Our DFT code, HSE06 single point with band energies (68 atoms, 4 k-points, bands at 3 k-points): 3.8 h on 32 vCPUs (Intel Xeon).", "Our DFT code, r²SCAN single point with band energies (68 atoms, 18 k-points, bands at 4 k-points): 94 s on 16 vCPUs (Intel Xeon).", "Our DFT code, r²SCAN DFPT Γ-point phonons, permittivity and Born charges with their ground state (68 atoms, 12 k-points, further k-points of its own for the field's response): 79 min on 16 vCPUs (Intel Xeon).", "pydefect, finite-size charge corrections, 49 runs: 2 to 7 s each on 4 vCPUs (AMD EPYC), summing to 2.6 min.", "Its runs, timed or not, include those on the perfect crystal, and any on an element, but not those behind its hull of competing phases."]}}